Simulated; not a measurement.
{"formula": "NiSc3I3", "space_group": "P2_1/m", "property": "electric field gradients and quadrupole couplings", "method": {"name": "r²SCAN+rVV10", "program": "our DFT code", "known_error": "In our tests on 74 crystals, 83 quadrupole couplings of various elements lay typically 10% from the measured ones, and within 25% four times in five, though small ones can be far off."}, "notes": ["The gradients are for atoms at rest. Vzz is the tensor's principal value of largest size. A coupling is the size of eQVzz/h, for the isotope's tabulated quadrupole moment Q (Stone, IAEA, INDC(NDS)-0833, 2021). A site's number counts its element's sites in the structure's order.", "Spin–orbit coupling is left out, which can move the gradients at and beside I. In our tests it moved some heavy elements' by next to nothing, and Bi's in Bi₂Se₃ by over half.", "The gradient at Ni is less sure than the known error says. In our repeats of gradients over 0.3 × 10²¹ V/m² that passed our other checks, our DFT code's and VASP's sizes differed by over a quarter at 17 of 48 sites of Ni and 12 of 44 of Ir, against 4% of all others."], "caution": "Some of these results are doubtful; see the notes after them.", "values": {"sites": {"Ni": {"Vzz_1e21_V_per_m2": -6.03, "asymmetry": 0.24, "isotope": "61Ni", "quadrupole_coupling_size_MHz": 23.6, "highest_NQR_line_MHz": 11.9}, "Sc1": {"Vzz_1e21_V_per_m2": -2.21, "asymmetry": 0.62, "isotope": "45Sc", "quadrupole_coupling_size_MHz": 11.8, "highest_NQR_line_MHz": 2.42}, "Sc2": {"Vzz_1e21_V_per_m2": 1.12, "asymmetry": 0.81, "isotope": "45Sc", "quadrupole_coupling_size_MHz": 5.94, "highest_NQR_line_MHz": 1.18}, "Sc3": {"Vzz_1e21_V_per_m2": -3.45, "asymmetry": 0.22, "isotope": "45Sc", "quadrupole_coupling_size_MHz": 18.3, "highest_NQR_line_MHz": 3.91}, "I1": {"Vzz_1e21_V_per_m2": 12.4, "asymmetry": 0.4, "Vzz_axis": "at 28° to its shortest bond (to Sc)", "isotope": "127I", "quadrupole_coupling_size_MHz": 207, "highest_NQR_line_MHz": 60.2}, "I2": {"Vzz_1e21_V_per_m2": 15.9, "asymmetry": 0.57, "Vzz_axis": "at 38° to its shortest bond (to Sc)", "isotope": "127I", "quadrupole_coupling_size_MHz": 265, "highest_NQR_line_MHz": 75.2}, "I3": {"Vzz_1e21_V_per_m2": 10.1, "asymmetry": 0.66, "Vzz_axis": "at 49° to its shortest bond (to Sc)", "isotope": "127I", "quadrupole_coupling_size_MHz": 167, "highest_NQR_line_MHz": 46.8}}}, "structure": {"cell": {"a": 8.558, "b": 3.938, "c": 11.515, "beta": 86.61}, "sites": [["Ni", "2e", 0.0473, 0.25, 0.4171], ["Sc", "2e", 0.0891, 0.25, 0.1992], ["Sc", "2e", 0.1387, 0.25, 0.6262], ["Sc", "2e", 0.761, 0.25, 0.5926], ["I", "2e", 0.1419, 0.25, 0.8864], ["I", "2e", 0.5901, 0.25, 0.3688], ["I", "2e", 0.6583, 0.25, 0.8516]], "relaxed_in": "r²SCAN+rVV10", "starting_structure": "a guess, made by putting other elements into another crystal's structure, and relaxing or resizing it with learned potentials"}, "ground_state": {"method": "r²SCAN+rVV10", "program": "our DFT code", "energy_above_hull_meV_per_atom": 21, "magnetic_order": "none"}, "notes_on_the_results": {"notes": ["By Löwdin's projections, I1's p orbital along the axis of Vzz holds 1.75 electrons, and the two across it 1.81 each on average; I2's p orbital along the axis of Vzz holds 1.73 electrons, and the two across it 1.83 each on average; I3's p orbital along the axis of Vzz holds 1.75 electrons, and the two across it 1.80 each on average. These counts move charge from anions to cations, so they compare only between sites with like neighbours, and to about 0.03 electron. In our tests an imbalance of under 0.2 electron followed the gradient poorly.", "At Ni, Sc1, Sc2 and Sc3, a coarser mesh of k-points may change the gradient by up to a quarter, or by 0.04 × 10²¹ V/m² where it is small.", "Where the asymmetry is near 1, Vzz's sign and axis say little.", "The remaining notes are on the crystal's structure and ground state.", "The crystal's relaxation moved far from the starting structure.", "The crystal's strongest bonds, judged by their lengths, formed chains before its relaxation, and now form a three-dimensional network."]}, "run_times": {"this_property": ["Our DFT code, r²SCAN+rVV10 single point with electric field gradients, 2 runs (14 atoms): 33 s (264 k-points) and 60 s (512 k-points) on 16 vCPUs (Intel Xeon).", "Our DFT code, r²SCAN+rVV10 single point (14 atoms, 264 k-points): 43 s on 16 vCPUs (Intel Xeon).", "Together these used 36 vCPU-minutes."]}}